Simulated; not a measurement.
{"formula": "Ca2La2RhPt2", "space_group": "C2/m", "property": "plasma frequency and Fermi velocity", "method": {"name": "r²SCAN", "program": "The DFT code and BoltzTraP2 26.3.1", "known_error": "In our tests on 28 metals, its plasma frequencies missed the measured ones by 13% in the median and were mostly too high, most of all in the magnets Fe and FeSn, at 1.7 and 2.6 times the measured."}, "notes": ["BoltzTraP2 interpolated the bands from 845 irreducible k-points. The sums over the Fermi surface are at 300 K, without spin–orbit coupling. The plasma frequency is Drude's, unscreened. All electrons are taken to have one mean free path λ, which isn't calculated. Correlations that make electrons heavier are left out."], "values": {"plasma_frequency_eV": 3.15, "rms_fermi_velocity_1e5_m_per_s": 4.17, "resistivity_times_mean_free_path_1e-16_ohm_m2": 22.3, "lowest_plasma_frequency_eV": 2.96, "highest_plasma_frequency_eV": 3.47, "resistivity_times_mean_free_path_along_best_axis_1e-16_ohm_m2": 18.5, "resistivity_times_mean_free_path_along_worst_axis_1e-16_ohm_m2": 26.1}, "structure": {"cell": {"a": 14.47, "b": 3.9, "c": 7.683, "beta": 115.96}, "sites": [["Ca", "4i", 0.2187, 0, 0.2821], ["La", "4i", 0.4698, 0, 0.2353], ["Rh", "2a", 0, 0, 0], ["Pt", "4i", 0.1108, 0, 0.5433]], "relaxed_in": "r²SCAN", "starting_structure": "a calculated one from the Alexandria database"}, "ground_state": {"method": "r²SCAN", "program": "dft", "energy_above_hull_meV_per_atom": 90, "magnetic_order": "none"}, "notes_on_the_results": {"notes": ["The plasma frequency is 3.47 eV along b, 3.00 at 15° from a and 2.96 at 15° from the normal to the ab plane, with a root mean square of 3.15. On their own k-mesh, these sums have 0.61 states per eV and atom at the Fermi level.", "The resistivity times λ is 18.5 × 10⁻¹⁶ Ω m² along b, 23.9 at 15° from the normal to the ab plane and 26.1 at 15° from a, with a harmonic mean of 22.3."]}, "run_times": {"this_property": ["r²SCAN single point with band energies, 5 runs (7 atoms, 225 k-points): from 10 s (bands at 314 k-points) to 36 s (bands at 845 k-points) on 16 vCPUs, summing to 1.7 min.", "BoltzTraP2, band interpolation and Boltzmann transport, 3 runs (7 atoms, 4 bands): from 4 s (121 irreducible k-points) to 7 s (845 irreducible k-points) on 4 vCPUs (AMD EPYC), summing to 16 s.", "Together these used 28 vCPU-minutes."]}}